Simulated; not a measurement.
{"formula": "Na2MnHf2Te6", "space_group": "C2/m", "property": "orbital make-up of the electronic states", "method": {"name": "r²SCAN+rVV10, with Löwdin's projections of the states", "program": "our DFT code", "known_error": "In our tests on 61 crystals, our DFT code and VASP agreed within 0.05 eV on a centre and 1 point on a share nine times in ten, but another choice of orbitals often changes a share by 10 to 60% of itself, and typically moves a centre by 0.1 eV, or by 0.3 for an early metal's d and 0.7 for a metal's p."}, "notes": ["Our DFT code projects the states on free atoms' orbitals, made orthogonal by Löwdin's method, and our own script averages over energy, so counts and shares are approximate.", "A shell's centre is the mean energy of the middle 80% of its filled states, over all its element's atoms, and its marks are the means around their 10% and 90% points. Its count includes its share of the bonds, so a formally empty shell has one too.", "Energies are from the valence-band top, and states are counted down to −12 eV, or −17 for Hf 5d, Te 5s and Te 5p. A shell may have gaps between its marks, so its centre is a mean and needn't be a level. Weight in a distant band can pull a mark far out, and the centre too.", "The shares of the highest filled and the lowest empty state are means over any states that are degenerate with them. Those within 0.3 eV can differ, since a flatter band nearby can outweigh that state.", "The rest of the states lies in shells that aren't named, such as most elements' outer s, or in no orbital, as between the atoms. Most metals' empty p shells aren't projected on, so their neighbours' counts and shares take in part of that weight.", "These states are calculated without spin–orbit coupling, which would split Hf 5d and Te 5p.", "The remaining notes are on the crystal's structure and ground state.", "Without a U, the gap in r²SCAN+rVV10 of a compound with moments on an open d shell can be several times too narrow.", "With spin–orbit coupling a gap in r²SCAN+rVV10 is usually too narrow, so it needn't be nearer the real one than the gap without.", "r²SCAN+rVV10 can choose the wrong magnetic order, or give one to a crystal that really has none."], "caution": "The crystal's structure or ground state is in some doubt; see the notes after the results.", "structure": {"cell": {"a": 7.119, "b": 12.391, "c": 7.841, "beta": 107.79}, "sites": [["Na", "4g", 0, 0.1647, 0], ["Mn", "2c", 0, 0, 0.5], ["Hf", "4h", 0, 0.3316, 0.5], ["Te", "4i", 0.2649, 0, 0.2796], ["Te", "8j", 0.2442, 0.1669, 0.723]], "relaxed_in": "r²SCAN+rVV10", "starting_structure": "a calculated one from the Alexandria database"}, "values": {"filled_shells": {"Mn 3d": {"electrons_per_atom": 5.4, "centre_eV": -3.26, "lower_mark_eV": -4.1, "upper_mark_eV": -1.5}, "Hf 5d": {"electrons_per_atom": 2.7, "centre_eV": null, "lower_mark_eV": null, "upper_mark_eV": -1.4}, "Te 5s": {"electrons_per_atom": 1.8, "centre_eV": -10.96, "lower_mark_eV": -11.6, "upper_mark_eV": -9.0}, "Te 5p": {"electrons_per_atom": 4.7, "centre_eV": -2.53, "lower_mark_eV": -4.2, "upper_mark_eV": -0.9}}, "shares_within_0.3_eV_of_the_valence_band_top_percent": {"Te 5p": 80, "Mn 3d": 10, "Hf 5d": 7, "Te 5s": 1, "the rest": 2}, "shares_within_0.3_eV_of_the_conduction_band_bottom_percent": {"Hf 5d": 67, "Te 5p": 12, "Mn 3d": 7, "Te 5s": 1, "the rest": 12}, "shares_of_the_highest_filled_state_percent": {"Te 5p": 98, "the rest": 2}, "shares_of_the_lowest_empty_state_percent": {"Hf 5d": 69, "Te 5p": 10, "Mn 3d": 8, "Te 5s": 1, "the rest": 12}}, "ground_state": {"method": "r²SCAN+rVV10", "program": "our DFT code", "energy_above_hull_meV_per_atom": 24, "magnetic_order": "antiferromagnetic"}, "notes_on_the_results": {"notes": ["Part of Hf 5d lies far down, among the s bands, which pull its lower mark down to −8.8 eV, and can pull its centre too, which comes out at −3.17 eV, so neither is given as a value.", "The remaining notes are on the crystal's structure and ground state.", "The ground state's band edges weren't searched for again with spin–orbit coupling, so its gap with that may be too wide."]}, "run_times": {"this_property": ["Our DFT code, r²SCAN+rVV10 single point with density of states (22 atoms, 36 k-points, 288-point k-mesh for the density of states, spin-polarised): 3.0 min on 16 vCPUs (Intel Xeon)."]}}